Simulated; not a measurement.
{"formula": "ZrS2", "space_group": "R-3m", "property": "point defect", "of": {"defect": "Cl on S's site", "site": ["S", "6c", 0, 0, 0.2104]}, "method": {"name": "HSE06 supercell at one k-point, with the atoms held where r²SCAN+rVV10 left them after a search in PBEsol, and corrected for its size", "program": "VASP 6.6.1, with our DFT code for the band gap and the permittivities, and pydefect 0.10.1 for the correction"}, "notes": ["Charges from +1 to −1 were calculated, in a supercell of 48 atoms whose images lie 9.7 Å apart. There, at one mean-value k-point, away from Γ, VASP relaxed eleven defect structures with PBEsol, and then, with r²SCAN+rVV10, the best at each charge that the defect held. A relaxation stops, often at its first step in the second functional, once it is predicted to gain under 4 meV more in the first or 8 meV in the second, and that gain is counted. One that runs out of steps may have up to 50 meV left. The size correction (after Kumagai and Oba) uses a static permittivity of 6 to 43 by axis. Of two sites it is on the one that is lowest at a charge of +1, by 0.03 eV in PBEsol. Its other charges were started only there, and on another site its levels may differ.", "Only the nearest neighbours are listed, so longer bonds may be left out.", "The remaining notes are on the crystal's structure and ground state.", "The gap in r²SCAN+rVV10 is typically 20 to 30% too narrow, by our tests."], "caution": "Some of these results are doubtful; see the notes after them.", "values": {"host_band_gap_eV": 1.63, "stable_charges": [1, 0], "transition_levels": [{"charges": "+1/0", "above_valence_band_eV": null, "below_conduction_band_eV": null}]}, "structure": {"cell": {"a": 3.676, "c": 35.553}, "sites": [["Zr", "6c", 0, 0, 0.0824], ["S", "6c", 0, 0, 0.2104], ["S", "6c", 0, 0, 0.3752]], "relaxed_in": "r²SCAN+rVV10", "starting_structure": "a calculated one from the Alexandria database"}, "ground_state": {"method": "r²SCAN+rVV10", "program": "our DFT code", "energy_above_hull_meV_per_atom": 0, "magnetic_order": "none"}, "notes_on_the_results": {"notes": ["VASP then ran HSE06 on two of the defect's structures and on the perfect cell, with the atoms held. Those are the states that were stable in r²SCAN or might become so, and the hybrid hasn't tested any other charge. The valence-band top is the perfect cell's highest level, moved by r²SCAN's step from its k-point to the true top, and the gap of 1.6 eV is HSE06's by our DFT code.", "A carrier is widely spread in the hybrid. In so small a cell its exchange with itself and the size correction then make its level too deep, so that isn't settled.", "As the Fermi level rises through the gap, the defect's charge goes from +1 to 0. (+1/0) isn't settled, and came out 1.58 eV above the valence-band top and 0.05 eV below the conduction-band bottom. No negative state was found to be stable in the gap.", "Counting from the valence-band top, the study from r²SCAN+rVV10's energies, in the same gap, has (+1/0) shallow, about 0.017 eV from the conduction-band bottom by a hydrogen-like model.", "At a charge of +1, it has 3 Zr at 2.72 Å, where S had 3 Zr at 2.57 Å. At a charge of 0, with one unpaired electron and 88% of the atoms' spin on eight Zr, it has 3 Zr at 2.72 Å, where S had 3 Zr at 2.57 Å.", "At a charge of 0 a carrier has a wide orbital, which in so small a cell gains up to 0.12 eV too much by exchange with itself, so it may be bound that much less.", "At a charge of −1 the extra electrons spread widely from each of the search's usual starting structures that settled in PBEsol, whose conduction band lies too low. So four distorted starting structures were relaxed again at a k-point where that band lies 0.16 eV higher. None gave a settled structure with those electrons localised in the gap. A DX centre isn't ruled out."], "on_the_method": {"known_error": "Twenty donors' levels were 0.13 eV from measured ones on average, but the eight deeper than 0.1 eV were 0.3 off and the worst 1.2."}}, "run_times": {"this_property": ["Our DFT code, r²SCAN single point, 2 runs (6 atoms): 6 s (100 k-points) and 7 s (338 k-points) on 4 vCPUs (AMD EPYC).", "Our DFT code, r²SCAN single point with band energies, 3 runs (6 atoms, 100 k-points): from 5 s (bands at 8 k-points) to 9 s (bands at 61 k-points) on 4 vCPUs (AMD EPYC), summing to 20 s.", "Our DFT code, HSE06 single point with band energies, 2 runs (6 atoms, 121 k-points): 61 s (bands at 1 k-point) and 64 s (bands at 2 k-points) on 16 vCPUs (Intel Xeon).", "Our DFT code, r²SCAN single point with band energies (6 atoms, 128 k-points, bands at 4 k-points): 9 s on 4 vCPUs (Intel Xeon).", "Our DFT code, r²SCAN DFPT Γ-point phonons, permittivity and Born charges with their ground state (6 atoms, 121 k-points, 392-point k-mesh for the density and further k-points of its own for the field's response): 33 s on 16 vCPUs (Intel Xeon).", "pydefect, finite-size charge corrections, 13 runs: 2 to 4 s each on 4 vCPUs (Intel Xeon), summing to 29 s.", "Its runs, timed or not, include those on the perfect crystal, and the semilocal search for the defect's structures."]}}